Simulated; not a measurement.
{"formula": "CsBr", "space_group": "Pm-3m", "property": "relaxed structure and ground state", "method": {"name": "rVV10", "program": "VASP 6.6.1", "in_general": "The crystal is relaxed with density functional theory in VASP, a plane-wave PAW code, using rVV10, a nonlocal van der Waals functional, with spin. DFT starts from a learned potential's guess (PET-MAD or PET-OMat) where that lies near the starting structure, and from the starting structure too where the guess goes far. A few collinear magnetic orders are tried wherever a moment survives, and the relaxation keeps the starting symmetry unless such an order lowers it. All this is at 0 K, for perfectly ordered crystals, without zero-point energy, spin–orbit coupling or a Hubbard U. VASP gives the energies, forces and stresses, and our own optimiser moves the atoms and the cell, with the stress corrected for the finite cutoff."}, "structure": {"cell": {"a": 4.278}, "sites": [["Cs", "1a", 0, 0, 0], ["Br", "1b", 0.5, 0.5, 0.5]], "relaxed_in": "rVV10", "starting_structure": "a measured one from the Crystallography Open Database", "before_relaxation": {"space_group": "Pm-3m", "cell": {"a": 4.286}, "sites": [["Cs", "1a", 0, 0, 0], ["Br", "1b", 0.5, 0.5, 0.5]]}}, "values": {"volume_Å3_per_atom": 39.13, "density_g_per_cm3": 4.51, "formation_energy_eV_per_atom": -1.864, "band_gap_eV": 4.21, "least_direct_gap_eV": 4.21, "magnetic_order": "none"}, "measured": ["Measured at an unlisted temperature: a = 4.286 Å (Wyckoff, Crystal Structures, volume 1, 1963; COD 9008788). That cell is probably in the old kX units, and so may be 0.2% too short. The relaxed volume is 0.6% smaller."], "notes_on_the_results": {"notes": ["Relaxed CsBr: space group Pm-3m, 2 atoms in the primitive cell, 39.13 Å³ per atom, 4.51 g/cm³", "Neighbours: Cs has 8 Br at 3.70 Å [CsBr₈ cube]. Br has 8 Cs at 3.70 Å.", "Formation energy: −1.864 eV per atom, from bcc Cs (space group Im-3m) and solid Br₂ (space group Cmce).", "Magnetism: no moments survive from a start with parallel spins.", "Band gap (rVV10): 4.21 eV, direct, at Γ."]}, "run_times": {"this_calculation": ["The learned potential PET-MAD, first guess at the structure, which DFT may not use (2 atoms): 14 s on 4 vCPUs (Intel Xeon).", "VASP, rVV10 single point (2 atoms, 54 k-points, spin-polarised, light settings): 9 s on 16 vCPUs (AMD EPYC).", "The learned potential PET-OMat, finite-difference Hessian to precondition DFT's relaxation, 2 runs (2 atoms): 9 to 10 s each on 4 vCPUs (AMD EPYC).", "VASP, rVV10 relaxation, 2 runs (2 atoms): 26 s (256 k-points, 3 steps) and 32 s (54 k-points, 4 steps) on 16 vCPUs (AMD EPYC).", "VASP, rVV10 single point with band energies (2 atoms, 108 k-points, bands at 53 k-points): 19 s on 16 vCPUs (AMD EPYC).", "Together these used 25 vCPU-minutes."]}}